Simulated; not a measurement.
{"formula": "Eu2SiS4", "space_group": "P2_1/m", "property": "Bader charges", "method": {"name": "r²SCAN, with Bader's analysis of the density", "program": "our DFT code", "known_error": "In our tests on over 100 crystals, our DFT code's and VASP's mean charges of an element differed by 0.01 e in the median, and by about 0.3 e at most, in perchlorates, where our DFT code's match a calculation with all the electrons."}, "notes": ["A Bader charge is not an oxidation state: in a salt it's usually smaller, and in an alloy it also counts how the atoms share the space.", "Our own script averages the atoms' charges, and gives any maximum of the density on a bond between two like atoms of a non-metal or metalloid to those atoms.", "The remaining notes are on the crystal's structure and ground state.", "r²SCAN can make the volume of a compound of divalent Eu 5% too small.", "r²SCAN puts europium's filled 4f states too high, so the real gap may be much wider than r²SCAN's.", "r²SCAN can choose the wrong magnetic order, or give one to a crystal that really has none."], "values": {"mean_charges_e": {"Eu": 1.53, "Si": 2.7, "S": -1.44}, "mean_basin_volumes_Å3": {"Eu": 20.3, "Si": 5.4, "S": 29.9}}, "structure": {"cell": {"a": 6.547, "b": 6.584, "c": 8.09, "beta": 108.09}, "sites": [["Eu", "2e", 0.2175, 0.25, 0.0503], ["Eu", "2e", 0.2713, 0.25, 0.5693], ["Si", "2e", 0.7762, 0.25, 0.2012], ["S", "2e", 0.5821, 0.25, 0.3685], ["S", "2e", 0.6067, 0.25, 0.9317], ["S", "4f", 0.009, -0.0003, 0.7391]], "relaxed_in": "r²SCAN", "starting_structure": "a measured one from the Crystallography Open Database"}, "ground_state": {"method": "r²SCAN", "program": "our DFT code", "energy_above_hull_meV_per_atom": 0, "magnetic_order": "ferromagnetic"}, "run_times": {"this_property": ["Our DFT code, r²SCAN single point with Bader charges (14 atoms, 120 k-points, spin-polarised): 31 s on 16 vCPUs (AMD EPYC)."]}}